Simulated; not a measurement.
{"formula": "K3TcH8", "space_group": "I-42m", "property": "refractive index and optical absorption", "method": {"name": "r²SCAN by independent particles, moved to HSE06's gap, without excitons, local fields, phonons or spin–orbit coupling", "program": "dft", "known_error": "In our tests on 54 crystals with direct gaps over 1.2 eV, it missed the refractive index measured below the gap by 3% on average, while Abbe numbers were about a quarter too high, and absorption near the edge was often only half the measured."}, "notes": ["The onsets share the error of HSE06's gap. In our tests on 150 semiconductors to which it gave 1 to 4 eV, HSE06 missed the measured gap by 0.3 eV on average, and was up to about 1 eV too narrow in ionic ones.", "Coordinates of k are in the reciprocal axes of the conventional cell.", "The remaining notes are on the crystal's structure and ground state.", "The gap in r²SCAN is typically 20 to 30% too narrow, by our tests."], "structure": {"cell": {"a": 6.256, "c": 8.01}, "sites": [["K", "2a", 0, 0, 0], ["K", "4d", 0, 0.5, 0.25], ["Tc", "2b", 0, 0, 0.5], ["H", "8i", 0.1077, 0.1077, 0.3275], ["H", "8i", 0.1898, 0.1898, 0.5516]], "relaxed_in": "r²SCAN", "starting_structure": "a calculated one from the Alexandria database"}, "values": {"refractive_index_at_long_wavelengths": 1.78, "electronic_permittivity": 3.16, "refractive_index_at_589_nm": 1.81, "refractive_index_at_589_nm_by_polarisation": {"across c": 1.82, "along c": 1.8}, "birefringence_at_long_wavelengths": 0.017, "birefringence_at_589_nm": 0.023, "abbe_number": 30, "onset_of_direct_absorption_at_1_per_μm_eV": 4.96, "onset_above_band_gap_eV": 1.34, "onset_of_direct_absorption_at_10_per_μm_eV": 5.12, "direct_absorption_at_589_nm_per_μm": 0, "efficiency_of_an_ideal_solar_cell_0.5_μm_thick_by_direct_absorption_percent": 0.0}, "ground_state": {"method": "r²SCAN", "program": "dft", "energy_above_hull_meV_per_atom": 0, "magnetic_order": "none"}, "notes_on_the_results": {"notes": ["Every transition is moved up by 0.97 eV, which makes the least direct gap 3.76 eV, as in HSE06. The band gap in HSE06 is 3.62 eV, and without phonons nothing is absorbed between the two.", "The transition across r²SCAN's least direct gap, at the zone-boundary point k = (0.5, 0.5, 0), is forbidden or nearly so: its Kane energy 2|p|²/m is under 0.01 eV. The first transition at that point whose mean Kane energy is 1 eV or more lies 2.33 eV higher.", "Direct absorption that is under 1 per μm, but can still matter in a thick piece, begins at the least direct gap of 3.76 eV.", "Some polarisation reaches 1 per μm at 4.92 eV, and at 5.11 eV all of them do, a spread of 0.19 eV. By axis, it is first reached at 4.92 eV across c and 5.11 eV along c.", "Up to 11 eV, the mean ε₂, smoothed by 0.1 eV, has peaks of 1.1 at 5.2 eV, 5.1 at 6.7 eV, 6.2 at 7.6 eV and 2.5 at 10.3 eV."]}, "run_times": {"this_property": ["HSE06 single point with band energies (12 atoms, 75 k-points, bands at 5 k-points): 14 s on 16 vCPUs (Intel Xeon).", "r²SCAN single point with independent-particle optics (12 atoms, 5×5×5 k-mesh, 65 bands, k·p interpolation between the k-points): 32 s on 4 vCPUs (Intel Xeon).", "r²SCAN single point with independent-particle optics (12 atoms, 5×5×5 k-mesh, 1 k-point for the optics, 24 empty bands): 12 s on 4 vCPUs (Intel Xeon).", "Together these used 6.7 vCPU-minutes."]}}